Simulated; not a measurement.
{"what": "The passage of one Mn atom through graphene with a single C vacancy, at 2% biaxial tension.", "series": ["Metals through graphene with a single C vacancy, at 2% biaxial tension (the metal changes)", "Mn through graphene with a single C vacancy, under biaxial tension (the strain changes)"], "method": "Plane-wave PAW DFT in our DFT code, with a smooth cutoff about 480 eV, Gaussian smearing of 0.05 eV, a dipole correction and a search for lower electronic states at each minimum and top. Structures, and every value that names no other method, are from r²SCAN+rVV10 on a shifted 2×2 k-mesh, at its own lattice constant. The values of HSE06+rVV10, rev-vdW-DF2, RPBE are single points at those structures, and not their own minima or saddles. HSE06's rVV10 has our DFT code's own fitted damping. RPBE has no dispersion. Each value under energies includes the change that r²SCAN+rVV10 gave on a shifted 4×4 k-mesh. The periodic cell is neutral, with one guest, and the sheet free-standing, with no substrate, metal film or field. Energies are static, with no zero-point or thermal terms, and with collinear spin and no spin–orbit coupling.", "search": "The learned potential PET-MAD-S 1.6 proposed the structures: it dropped the atom on up to ten spots of each face (or of one, where they're alike) and put it at 16 random places in the sheet, all within 2.3 Å of the defect's middle, and relaxed 6 ways through, of which 1 had its minima relaxed in DFT. The minima and tops given here were then relaxed in r²SCAN+rVV10, with every atom free and the cell fixed, the tops by a climbing elastic band. The atom was also dropped into the widest channel in r²SCAN+rVV10 itself. The path is the lowest over all those hops, which may be joined through copies by symmetry. Hops that looked far lower than the highest weren't climbed. No path was tried on which the atom stays behind in place of one of the sheet's, so a lower route may exist.", "lab_check": "The barriers are unchecked, as we found no measured one for a metal's passage through a known opening. Against related measurements, mostly on supported sheets or bulk crystals, r²SCAN+rVV10 missed two of our marks. Taking a top under the free atom's energy plus 0.3 eV as passable, it gave 4 of 5 reported outcomes (3 of them inferred with DFT's help), but not the only one that was blocked, Au at bilayer silica. For K on graphene it gave a binding 46% (0.46 eV) stronger, and a height just over 7% lower, than those on graphite, against marks of 25% and 7%. It met our marks on 6 bond lengths in graphene's holes (1.2% off on average; 4 are EXAFS fits of N-doped carbon powders) and on adatoms' sites and magnetism (5 of 6 right, but not Co's site).", "known_errors": "The search can miss a lower path or minimum. A second one, with other random starts and twice the effort, moved 5 of 58 random cases' barriers by over 0.1 eV: one down by 0.4 eV (53%), and four up by 8 to 14%. Another learned potential led DFT to a barrier over 0.1 eV lower in 2 of 27 (by 4 to 5%), and to such a deeper minimum in 1 of 28 (by 7% of its binding). Cells about twice as large moved 10 barriers by 0.05 eV on average (1.5% of their mean, but 45% of the smallest), and their binding energies by up to 7%, though the cases that depend most on the k-mesh weren't among them. In 4 cases VASP, on the same structures, differed by up to 0.02 eV in the barrier (at most 8%) and up to 0.13 eV in the binding energy (29% of that one).", "definitions": "A minimum counts if the guest has pulled none of the sheet's atoms from its place and lies within 3.1 Å of the defect's axis, or else only where no other was found. A landing is the lowest such one that an atom dropped from that side relaxed into, which can lie within the sheet, or at which the proposed paths stopped at over 0.5 Å from the middle on that side, if the way from there has the same top. A barrier is the path's top over that landing, so it leaves out the energy to get away again afterwards. The binding energy is the free atom's and the empty sheet's, less that of the deepest minimum that counts, which needn't lie on the path. A height is over the sheet's middle plane, as that lies about the atom. The solid metal is Mn started in its antiferromagnetic γ form, which in r²SCAN+rVV10 slides to bcc.", "empty_sheet": {"cell": "C71", "unstrained_lattice_constant_A": 2.455, "faces_are_alike": true, "widest_straight_channel_radius_to_the_nuclei_A": 1.55, "buckling_A": 0.01, "cell_moment_muB": {"r²SCAN+rVV10": 2.0, "HSE06+rVV10": 2.0, "rev-vdW-DF2": 2.0, "RPBE": 2.0}, "work_function_of_the_upper_face_eV": 4.54, "about": "This is the lowest form that was found from starts near the plain cut. One whose atoms have hopped to other sites could be lower.", "largest_move_as_the_opening_relaxed_A": 0.15}, "free_atom_moment_muB": {"r²SCAN+rVV10": 5.0, "HSE06+rVV10": 5.0, "rev-vdW-DF2": 5.0, "RPBE": 5.0}, "outcome": "In r²SCAN+rVV10 the opening holds the atom 5.8 eV more tightly than the perfect sheet does, so getting away costs more than passing.", "energies": {"barrier_from_above_eV": {"r²SCAN+rVV10": 2.12, "HSE06+rVV10": 2.12, "rev-vdW-DF2": 2.1, "RPBE": 2.28}, "binding_energy_eV": {"r²SCAN+rVV10": 6.38, "HSE06+rVV10": 5.71, "rev-vdW-DF2": 6.8, "RPBE": 6.09}, "top_over_the_free_atom_eV": {"r²SCAN+rVV10": -4.26, "HSE06+rVV10": -3.59, "rev-vdW-DF2": -4.7, "RPBE": -3.82}, "deepest_minimum_over_the_solid_metal_eV": {"r²SCAN+rVV10": -2.93}, "top_over_the_solid_metal_eV": {"r²SCAN+rVV10": -0.8}, "deepest_minimum_over_an_adatom_on_the_perfect_sheet_eV": {"r²SCAN+rVV10": -5.8, "HSE06+rVV10": -5.5, "rev-vdW-DF2": -6.47, "RPBE": -6.18}, "top_over_an_adatom_on_the_perfect_sheet_eV": {"r²SCAN+rVV10": -3.68, "HSE06+rVV10": -3.38, "rev-vdW-DF2": -4.37, "RPBE": -3.9}}, "agreement": {"barrier_from_above": "The 4 functionals span 0.18 eV (8% of r²SCAN+rVV10's value), and agree on the sign.", "binding_energy": "The 4 functionals span 1.09 eV (17% of r²SCAN+rVV10's value), and agree on the sign.", "top_over_the_free_atom": "The 4 functionals span 1.11 eV (26% of r²SCAN+rVV10's value), and agree on the sign."}, "rates": {"about": "log₁₀ of the passages a second of an atom at the upper landing, by Arrhenius's law with an assumed, and not calculated, attempt frequency of 10¹³ per second. It leaves out getting away on the far side, and the atom's leaving by easier ways.", "at_100_C": {"r²SCAN+rVV10": -15.6, "HSE06+rVV10": -15.6, "rev-vdW-DF2": -15.4, "RPBE": -17.8, "spread_in_decades": 2.4}, "at_400_C": {"r²SCAN+rVV10": -2.9, "HSE06+rVV10": -2.9, "rev-vdW-DF2": -2.7, "RPBE": -4.1, "spread_in_decades": 1.3}}, "landing_from_above": {"height_A": 1.01, "nearest_neighbours_A": {"C": [1.83, 1.83, 1.83]}, "guest_hirshfeld_moment_muB": 2.84, "guest_bader_charge_e": 1.05, "largest_move_of_a_sheet_atom_A": 0.21, "cell_moment_muB": {"r²SCAN+rVV10": 3.0, "HSE06+rVV10": 3.0, "rev-vdW-DF2": 3.0, "RPBE": 3.0}, "work_function_of_the_upper_face_eV": 4.06}, "top_of_the_path": {"height_A": -0.0, "nearest_neighbours_A": {"C": [1.73, 1.73, 1.73]}, "guest_hirshfeld_moment_muB": 2.68, "guest_bader_charge_e": 1.08, "largest_move_of_a_sheet_atom_A": 0.24, "cell_moment_muB": {"r²SCAN+rVV10": 3.0, "HSE06+rVV10": 3.0, "rev-vdW-DF2": 3.0, "RPBE": 3.0}, "work_function_of_the_upper_face_eV": 4.3, "energy_of_bending_the_sheet_alone_eV": 0.85}, "path": {"about": "From above to below, in r²SCAN+rVV10, without the finer mesh. Energies count from the landing from above, and the images' include the smearing's entropy.", "steps": [{"minimum_eV": 0.0, "height_A": 1.01, "nearest_neighbours_A": {"C": [1.83, 1.83, 1.83]}}, {"hop": "climbed", "top_eV": 2.13, "images_height_A": [1.01, 0.81, -0.0, -0.8, -1.01], "images_eV": [0.0, 0.21, 2.13, 0.22, 0.0], "images_cell_moment_muB": [3.0, 3.0, 3.0, 3.0, 3.0]}, {"minimum_eV": 0.0, "height_A": -1.01, "nearest_neighbours_A": {"C": [1.83, 1.83, 1.83]}}], "crosses_this_far_from_the_axis_A": 0.0}, "structures": {"about": "Cartesian positions in Å, from r²SCAN+rVV10, of the guest and of 24 of the sheet's atoms about its way.", "cell": [[15.023, 0.0, 0.0], [-7.512, 13.01, 0.0], [0.0, 0.0, 14.0]], "empty": ["C 1.31 -0.76 0.00", "C -1.23 2.18 0.00", "C 0.05 1.59 0.00", "C -1.24 3.63 0.00", "C 1.23 -2.16 0.00", "C 2.50 -2.89 0.00", "C 2.49 0.01 0.00", "C 3.75 -0.72 0.00", "C 1.28 2.21 0.00", "C 2.52 1.47 0.00", "C 0.01 4.36 0.00", "C 1.27 3.66 0.00", "C 3.75 -2.16 0.00", "C 3.76 2.17 0.00", "C -3.77 -0.74 0.00", "C -3.77 -2.18 0.00", "C -2.53 -2.93 0.00", "C -2.50 -0.02 0.00", "C -1.35 -0.83 0.00", "C -3.74 2.16 0.00", "C -2.49 1.44 0.00", "C 0.00 -4.34 0.00", "C -1.28 -2.21 0.00", "C -0.01 -2.92 0.00"], "landing_from_above": ["Mn 0.00 0.00 1.12", "C 1.37 -0.79 0.20", "C -1.27 2.21 0.08", "C 0.00 1.58 0.20", "C -1.26 3.65 0.00", "C 1.28 -2.20 0.08", "C 2.52 -2.92 0.01", "C 2.55 0.00 0.08", "C 3.79 -0.73 0.01", "C 1.27 2.21 0.08", "C 2.52 1.46 0.06", "C 0.00 4.35 -0.01", "C 1.26 3.65 0.01", "C 3.77 -2.18 0.00", "C 3.76 2.17 0.01", "C -3.79 -0.73 0.01", "C -3.77 -2.18 -0.01", "C -2.52 -2.92 0.01", "C -2.55 0.00 0.08", "C -1.37 -0.79 0.20", "C -3.76 2.17 0.01", "C -2.52 1.46 0.06", "C 0.00 -4.35 0.01", "C -1.28 -2.20 0.08", "C 0.00 -2.91 0.06"], "top_of_the_path": ["Mn 0.00 0.00 0.00", "C 1.49 -0.86 0.12", "C -1.30 2.26 0.01", "C 0.00 1.73 0.06", "C -1.28 3.68 0.00", "C 1.31 -2.25 0.03", "C 2.55 -2.95 0.01", "C 2.61 -0.01 0.07", "C 3.83 -0.73 0.03", "C 1.30 2.26 0.05", "C 2.54 1.46 0.06", "C 0.00 4.38 0.01", "C 1.28 3.68 0.02", "C 3.79 -2.19 0.02", "C 3.77 2.18 0.03", "C -3.83 -0.73 -0.04", "C -3.79 -2.19 -0.03", "C -2.55 -2.95 -0.03", "C -2.61 -0.01 -0.08", "C -1.50 -0.86 -0.18", "C -3.77 2.18 -0.02", "C -2.54 1.47 -0.04", "C 0.00 -4.36 -0.01", "C -1.31 -2.25 -0.07", "C 0.00 -2.93 -0.02"]}, "run_times": ["relaxation with r²SCAN+rVV10 in our DFT code (2 atoms): 4 s on 8 vCPUs (AMD EPYC).", "starting structures, relaxed by the learned potential PET-MAD-S 1.6 (71 atoms): 61 s on 4 vCPUs (AMD EPYC).", "r²SCAN+rVV10 relaxations in our DFT code, with searches for lower electronic states, 17 runs (71 to 72 atoms): 140 to 906 s each on 16 vCPUs (AMD EPYC, Intel Xeon).", "a search for resting places and paths, by the learned potential PET-MAD-S 1.6 (72 atoms): 279 s on 8 vCPUs (AMD EPYC).", "r²SCAN+rVV10 climbing elastic band in our DFT code, with a search for lower electronic states at its top (72 atoms): 912 s on 16 vCPUs (AMD EPYC).", "single points in our DFT code, with searches for lower electronic states, by r²SCAN+rVV10, rev-vdW-DF2, RPBE, 4 runs (1 to 72 atoms): 38 to 710 s each on 16 vCPUs (AMD EPYC, Intel Xeon).", "HSE06+rVV10 single point in our DFT code, started from r²SCAN+rVV10's, with searches for lower electronic states, 3 runs (71 to 72 atoms): 24 to 40 s each on one H100.", "single points in our DFT code, with searches for lower electronic states, by r²SCAN+rVV10 (71 atoms): 141 s on 16 vCPUs (AMD EPYC).", "HSE06+rVV10 single point in our DFT code, started from r²SCAN+rVV10's, with searches for lower electronic states (1 atoms): 14 s on one H200.", "r²SCAN+rVV10 relaxation of the solid metal in our DFT code (2 atoms): 13 s on 8 vCPUs (AMD EPYC)."]}